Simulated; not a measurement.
{"formula": "Ba2CaAu2", "space_group": "P4/mbm", "property": "optical response and colour of a metal", "method": {"name": "r²SCAN", "program": "dft", "known_error": "In our tests on 21 metals, its reflectance near 633 nm missed the measured one by 4 percentage points in the median, but by 19 to 28 in copper, TiN and AuAl₂, and in an earlier test by 38 in VN."}, "notes": ["The spectrum is that of independent particles, without local fields or spin–orbit coupling. The free electrons' damping isn't calculated, but taken as 0.1 eV. The transitions between bands are smeared by 0.1 eV, and their lifetimes, which would smooth peaks and dips, are left out.", "A reflectance is a flat surface's at normal incidence, and the colour is that of its mirror reflection in daylight. They and ε are means over polarisations. The film is free-standing and has that mean ε, and the sunlight is AM1.5G. The sphere is far smaller than the wavelength, and a value for a range is a mean over photon energy.", "r²SCAN puts the filled d bands of Au too high, so any transitions from them begin too low, in a true metal by some tenths of an eV.", "The lowest plasmon is taken as the first energy at which ε₁ rises through zero with an ε₂ under 2, or under 5 if that zero is sharp. The strongest peak of energy loss can lie far higher."], "values": {"unscreened_plasma_energy_of_free_electrons_eV": 2.58, "least_unscreened_plasma_energy_over_polarisations_eV": 2.49, "polarisation_of_plasmon_and_onset": "none, as they are those of the mean ε", "lowest_plasmon_eV": 3.11, "interband_onset_eV": null, "width_of_clear_window_above_plasmon_eV": 0.0, "reflectance_percent": {"450 nm": 56, "550 nm": 64, "633 nm": 63, "650 nm": 64}, "permittivity_at_633_nm": {"ε1": -7.6, "ε2": 9.0}, "interband_ε2": {"0.5 eV": 49, "0.75 eV": 47, "1 eV": 38, "1.25 eV": 28, "1.5 eV": 14, "2 eV": 8.6, "3 eV": 1.7, "5 eV": 6.3}, "plasmonic_quality_−ε1/ε2_at_633_nm": 0.85, "colour_CIELAB": {"L*": 84, "a*": -5, "b*": 9, "C*": 10}, "sunlight_absorbed_by_an_opaque_piece_percent": 37, "daylight_through_a_10_nm_film_percent": 51, "width_of_hyperbolic_range_eV": 0.0, "absorption_of_a_small_sphere_in_water_um2_per_um3": {"400 to 700 nm": 54, "700 to 1350 nm": 6.2}, "mean_interband_ε2_from_800_to_2500_nm": 35}, "structure": {"cell": {"a": 8.624, "c": 4.625}, "sites": [["Ba", "4g", 0.1577, 0.6577, 0], ["Ca", "2b", 0, 0, 0.5], ["Au", "4h", 0.3536, 0.8536, 0.5]], "relaxed_in": "r²SCAN", "starting_structure": "a calculated one from the Open Quantum Materials Database"}, "ground_state": {"method": "r²SCAN", "program": "dft", "energy_above_hull_meV_per_atom": 32, "magnetic_order": "none"}, "notes_on_the_results": {"notes": ["The free electrons' plasma energy is 2.58 eV (2.5 across c and 2.8 along c). The mean ε₁ first rises through zero at 0.58 eV, but with an ε₂ of 50 that is too damped to count as a plasmon. The lowest zero that is sharp, or has little loss, is the plasmon at 3.11 eV. By axis, the lowest plasmons are: 3.15 eV (a zero at 0.50 eV is too damped) across c and 3.04 eV (a zero at 0.85 eV is too damped) along c.", "Up to 8 eV, the mean ε₂ of the transitions between bands has a local peak of 7.2 at 5.2 eV. It is already over 1 at 0.3 eV, the lowest energy that is looked at, so no onset is given. It is over 1 at the plasmon, so no clear window, in which it would stay under 1, opens there.", "Between 0.5 and 5 eV, a small sphere of it in water absorbs with its most prominent peak at 2.72 eV, where its cross-section for each volume is 119 μm² per μm³ and ε is −3.2 + 2.2i for the polarisation that absorbs most. The sphere's plasmon needs ε₁ near −3.5 and a small ε₂.", "From 0.50 eV to 0.74 eV, ε₁ is negative for one polarisation and positive for another, and that is the widest of several such stretches. But to count as hyperbolic it has to be larger in size than ε₂ in both, and no such range is 0.05 eV wide. Within that stretch it comes nearest at 0.64 eV, where ε is 4.5 + 54i across c and −4.0 + 39i along c."]}, "run_times": {"this_property": ["r²SCAN single point with independent-particle optics (10 atoms, 180 k-points, 45-point k-mesh for the optics, 192 bands, k·p interpolation between the k-points): 1.8 min on 4 vCPUs (AMD EPYC)."]}}